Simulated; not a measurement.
{"formula": "Na6MgH8", "space_group": "Fm-3m", "property": "refractive index and optical absorption", "method": {"name": "r²SCAN by independent particles, moved to HSE06's gap, without excitons, local fields, phonons or spin–orbit coupling", "program": "dft", "known_error": "In our tests on 54 crystals with direct gaps over 1.2 eV, it missed the refractive index measured below the gap by 3% on average, while Abbe numbers were about a quarter too high, and absorption near the edge was often only half the measured."}, "notes": ["The remaining notes are on the crystal's structure and ground state.", "The gap in r²SCAN is typically 20 to 30% too narrow, by our tests."], "structure": {"cell": {"a": 9.401}, "sites": [["Na", "24d", 0, 0.25, 0.25], ["Mg", "4a", 0, 0, 0], ["H", "8c", 0.25, 0.25, 0.25], ["H", "24e", 0.2136, 0, 0]], "relaxed_in": "r²SCAN", "starting_structure": "a calculated one, made by putting other elements into a structure from the Materials Project or the Crystallography Open Database and relaxing it with the learned potential PET-OMat"}, "values": {"refractive_index_at_long_wavelengths": 1.64, "electronic_permittivity": 2.69, "refractive_index_at_589_nm": 1.68, "abbe_number": 21, "onset_of_direct_absorption_at_1_per_μm_eV": 4.96, "onset_above_band_gap_eV": 0.31, "onset_of_direct_absorption_at_10_per_μm_eV": 5.5, "direct_absorption_at_589_nm_per_μm": 0, "efficiency_of_an_ideal_solar_cell_0.5_μm_thick_by_direct_absorption_percent": 0.0}, "ground_state": {"method": "r²SCAN", "program": "dft", "energy_above_hull_meV_per_atom": 5, "magnetic_order": "none"}, "notes_on_the_results": {"notes": ["Every transition is moved up by 0.57 eV, which makes the least direct gap 4.84 eV, as in HSE06. The band gap in HSE06 is 4.65 eV, and without phonons nothing is absorbed between the two.", "The transition across r²SCAN's least direct gap, at Γ, is forbidden or nearly so: its Kane energy 2|p|²/m is under 0.01 eV. The first transition at that point whose mean Kane energy is 1 eV or more lies 1.16 eV higher.", "Up to 12 eV, the mean ε₂, smoothed by 0.1 eV, has a peak of 8.0 at 6.9 eV.", "The onsets share the error of HSE06's gap. In our tests on crystals other than halides to which it gave 4 to 6 eV, HSE06 missed 14 measured band gaps by 0.4 eV on average, nearly always too narrow, and 28 edges of absorption by as much, either way."]}, "run_times": {"this_property": ["HSE06 single point with band energies (15 atoms, 3×3×3 k-mesh, bands at 3 k-points): 5 s on 16 vCPUs (AMD EPYC).", "r²SCAN single point with independent-particle optics (15 atoms, 5×5×5 k-mesh, 82 bands, k·p interpolation between the k-points): 20 s on 4 vCPUs (AMD EPYC).", "r²SCAN single point with independent-particle optics (15 atoms, 5×5×5 k-mesh, 1 k-point for the optics, 27 empty bands): 8 s on 4 vCPUs (Intel Xeon).", "Together these used 3.2 vCPU-minutes."]}}